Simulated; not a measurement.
{"formula": "La2O2S", "space_group": "P-3m1", "property": "the gap in a hybrid made for molecules, with unscreened exchange at long range", "method": {"name": "a long-range corrected hybrid, starting from the crystal as relaxed in r²SCAN", "program": "dft", "settings": {"hybrid": "LC-wPBE"}, "run_in": "LC-ωPBE", "as_run": ["The DFT code calculated the crystal as relaxed in r²SCAN, with no atom moved, in LC-ωPBE, which has no exact exchange at short range and 100% at long range, on PBE."], "in_general": "CAM-B3LYP (Yanai et al., 2004) and LC-ωPBE (Vydrov and Scuseria, 2006) lack a crystal's screening. Spin–orbit coupling and zero-point motion are left out. Allowing for those, in our tests CAM-B3LYP's gaps were 1 to 3 eV too wide in semiconductors and main-group oxides, and LC-ωPBE's 4 to 5, reaching 5 and 7 with partly filled d shells. CAM-B3LYP was within about 1 eV in alkali halides and alkaline-earth fluorides. The DFT code gives the levels and the moments. Our own scripts find the band edges, taking levels between the k-mesh's points from a like hybrid of shorter range."}, "notes": ["The DFT code calculated the crystal as relaxed in r²SCAN, with no atom moved, in LC-ωPBE, which has no exact exchange at short range and 100% at long range, on PBE."], "structure": {"cell": {"a": 4.059, "c": 6.963}, "sites": [["La", "2d", "1/3", "2/3", 0.2807], ["O", "2d", "1/3", "2/3", 0.6277], ["S", "1a", 0, 0, 0]], "relaxed_in": "r²SCAN", "starting_structure": "a measured one from the Crystallography Open Database"}, "values": {"band_gap_by_LC-ωPBE_in_eV": 9.18}, "notes_on_the_results": {"notes": ["Band gap (LC-ωPBE): 9.18 eV, indirect, from A to K. The least direct gap is 9.32 eV, at Γ. r²SCAN's own gap is 3.38 eV, and its least direct gap is 3.57 eV."]}, "run_times": {"this_calculation": ["LC-ωPBE single point (5 atoms, 75 k-points): 10 s on 16 vCPUs (AMD EPYC).", "The DFT code, double-range-separated hybrid single point with band energies (5 atoms, 75 k-points, bands at 5 k-points): 40 s on 16 vCPUs (Intel Xeon).", "Together these used 13 vCPU-minutes."]}}